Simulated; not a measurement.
{"formula": "PdTiO4", "space_group": "Cmmm", "property": "lattice thermal conductivity", "of": {"temperature_K": 300}, "method": {"name": "the phonons' Boltzmann equation with three-phonon, four-phonon and isotope scattering but none by electrons, and wave-like tunnelling between branches, on forces from r²SCAN", "program": "The DFT code, phono3py 4.13 and FourPhonon 1.3, with our own scripts for the force constants", "known_error": "In our test of r²SCAN near 300 K on 44 crystals that are bonded in three dimensions, it lay typically 13% above single crystals' measured values and 50% above polycrystals', and one in ten was off by a factor of 2. None of those was a metal or a magnet, or held hydrogen."}, "notes": ["The conductivity is a mean over directions, for the perfect lattice as it is at 0 K, whether or not that survives to this temperature.", "The force constants were fitted to the forces in 156 randomly displaced supercells, without the long-range forces of Born charges, which need a gap.", "In r²SCAN the crystal has no gap, or one of under 0.1 eV. Heat that electrons carry, which is most of a good metal's, is left out, and so is their scattering of phonons. In our test, InAs, InSb and black phosphorus, whose calculated gaps are under 0.1 eV, came within 13% of their measured conductivities. Cu, TiC and θ-TaN came within 15% of the lattice's part in published calculations that have that scattering, but W was 4 times as high. Al was about 2 to 3.5 times as high as published even without it. TiN, HfN, TaC and NbC, which were checked for their high values, were 4 to 9 times as high as published lattice parts.", "The strongest bonds set the cubic forces' share, which says little of a loosely held atom.", "The carriers' medians are weighted by the heat that each mode carries, and that of the free path needn't be the product of the other two. These medians follow whichever modes still carry the heat, so more scattering can raise them.", "The carriers' speed along a direction is only its part that way, and the figures that name no direction are of the mean.", "Branches are counted from the lowest at each wavevector.", "The phonons' mesh has 1,666 wavevectors, and a listed mode's share of the heat is that of all its equivalent wavevectors together. The modes nearest Γ also stand for the longer waves that the mesh misses, so their shares, and those of the lowest frequencies, depend on the mesh.", "Tunnelling between branches is in the conductivity, and is left out of the shares of the heat and of the medians.", "The crystal is taken as perfectly ordered, and any mixing of its elements on one kind of site, as in a solid solution, would usually lower the conductivity, and greatly if their masses differ widely.", "An element's sites are numbered in the order in which the structure lists them.", "The heat capacity and the diffusivity too are the vibrations' alone.", "The supercells' electrons are smeared by 0.2 eV, which weakens any anomaly that comes from the Fermi surface.", "Wavevectors q are in the reciprocal axes of the conventional cell."], "caution": "The crystal's structure or ground state is in some doubt; see the notes after the results.", "structure": {"cell": {"a": 6.418, "b": 6.478, "c": 3.035}, "sites": [["Pd", "2a", 0, 0, 0], ["Ti", "2c", 0.5, 0, 0.5], ["O", "4g", 0.3089, 0, 0], ["O", "4j", 0, 0.1965, 0.5]], "relaxed_in": "r²SCAN", "starting_structure": "a calculated one from the Open Quantum Materials Database"}, "values": {"conductivity_W_per_m_K": 18, "conductivity_by_axis_W_per_m_K": {"a": 13, "b": 13, "c": 30}, "isotopically_pure_conductivity_W_per_m_K": 19, "conductivity_in_100_nm_grains_W_per_m_K": 13, "conductivity_by_axis_within_one_100_nm_grain_W_per_m_K": {"a": 8.5, "b": 9.1, "c": 20}, "frequency_below_which_heat_is_carried_in_100_nm_grains_cm-1": {"50%": 150, "90%": 304}, "percent_of_heat_by_the_lowest_three_branches_in_100_nm_grains": 63, "lattice_thermal_diffusivity_mm2_per_s": 6.4, "isochoric_heat_capacity_MJ_per_m3_K": 2.88, "heat_carriers": {"median_free_path_nm": 28, "median_speed_km_per_s": 4.1, "median_lifetime_ps": 6.1, "percent_of_heat_capacity_that_carries_half_the_heat": 2.3}, "heat_carriers_along_the_best_direction": {"median_speed_km_per_s": 3.7, "median_lifetime_ps": 5.6, "percent_of_heat_capacity_that_carries_half_the_heat": 1.7}, "heat_carriers_along_the_worst_direction": {"median_speed_km_per_s": 3.0, "median_lifetime_ps": 7.8, "percent_of_heat_capacity_that_carries_half_the_heat": 0.76}, "frequency_below_which_heat_is_carried_cm-1": {"50%": 119, "90%": 272}, "percent_of_heat_by_frequency_cm-1": {"0 to 50": 17, "50 to 100": 26, "100 to 150": 20, "150 to 200": 17, "200 to 250": 8, "250 to 300": 5, "300 to 350": 3, "over 350": 4}, "percent_of_heat_by_branch": {"1": 30, "2": 27, "3": 17, "4": 10, "5": 5, "6": 2, "7 to 18": 9}, "modes_that_carry_the_most_heat": [{"branch": 2, "at": "q = (0, 0, 1/17)", "equivalent_wavevectors": 2, "frequency_cm-1": 30, "speed_km_per_s": 4.7, "lifetime_ps": 200, "percent_of_heat": 3.1}, {"branch": 1, "at": "q = (1/7, 0, 1/17)", "equivalent_wavevectors": 4, "frequency_cm-1": 34, "speed_km_per_s": 4.5, "lifetime_ps": 88, "percent_of_heat": 2.5}, {"branch": 2, "at": "q = (0, 1/7, 0)", "equivalent_wavevectors": 2, "frequency_cm-1": 35, "speed_km_per_s": 4.4, "lifetime_ps": 96, "percent_of_heat": 1.6}, {"branch": 2, "at": "q = (1/7, 0, 1/17)", "equivalent_wavevectors": 4, "frequency_cm-1": 52, "speed_km_per_s": 5.0, "lifetime_ps": 42, "percent_of_heat": 1.5}, {"branch": 3, "at": "q = (1/7, 1/7, 1/17)", "equivalent_wavevectors": 8, "frequency_cm-1": 94, "speed_km_per_s": 7.8, "lifetime_ps": 8.7, "percent_of_heat": 1.4}, {"branch": 2, "at": "q = (1/7, 0, 0)", "equivalent_wavevectors": 2, "frequency_cm-1": 29, "speed_km_per_s": 3.9, "lifetime_ps": 99, "percent_of_heat": 1.3}, {"branch": 3, "at": "q = (0, 0, 1/17)", "equivalent_wavevectors": 2, "frequency_cm-1": 59, "speed_km_per_s": 8.9, "lifetime_ps": 23, "percent_of_heat": 1.3}, {"branch": 1, "at": "q = (0, 0, 1/17)", "equivalent_wavevectors": 2, "frequency_cm-1": 22, "speed_km_per_s": 3.4, "lifetime_ps": 150, "percent_of_heat": 1.3}], "heat_capacity_weighted_anharmonic_linewidth_percent_of_frequency": 2.6, "cubic_forces_at_classical_thermal_displacements_percent_of_harmonic": 13, "four_phonon_percent_of_heat_carrying_phonons_scattering": 10, "tunnelling_percent_of_conductivity": 2}, "ground_state": {"method": "r²SCAN", "program": "dft", "energy_above_hull_meV_per_atom": 26, "magnetic_order": "none"}, "notes_on_the_results": {"notes": ["The conductivity would be 13% higher without four-phonon scattering, and 3% lower in the relaxation-time approximation.", "Our own correction for the longest sound waves, which phono3py's mesh samples poorly, gives 9% of the conductivity.", "The grains' walls are taken to scatter every phonon. The conductivity in grains includes 0.41 W/(m K) of tunnelling, which was calculated again with the walls' scattering added to the modes' widths. The values by axis within one grain include tunnelling.", "By the fitted force constants, the lowest optical mode at Γ is 108 cm⁻¹, with 100% of its kinetic energy on O (58% on O2 and 42% on O1); and the lowest mode of the waves that double the cell, at q = (0, 0, 1/2), is 42 cm⁻¹, moving the atoms mostly along a, with 99% of its kinetic energy on Ti. A mode can be low because its atoms are heavy, so these shares needn't show which atom is held most loosely.", "A separate calculation of its harmonic spectrum, by frozen waves, found no imaginary mode at its own wavevectors.", "The remaining notes are on the crystal's structure and ground state.", "The ground state's bands, in r²SCAN, touch or overlap only slightly, and that functional can close a real gap."]}, "run_times": {"this_property": ["Drawing of randomly displaced supercells: 1 s on 4 vCPUs (Intel Xeon).", "r²SCAN single point, 160 runs: from 6 s (18 atoms, 96 k-points) to 30 s (30 atoms, 150 k-points) on 16 vCPUs, summing to 35 min.", "phono3py and FourPhonon, phonon Boltzmann transport with three-phonon scattering and randomly sampled four-phonon processes, after a fit of force constants to given forces (6 atoms, 1,666 three-phonon q-points): 2.8 min on 16 vCPUs (AMD EPYC).", "Together these used 10 vCPU-hours."]}}